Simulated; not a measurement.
{"formula": "ScHfCoRu", "space_group": "P4mm", "property": "magnetic moments under pressure", "method": {"name": "r²SCAN, from cells of slightly less and more volume with the shape and atoms relaxed, at 0 K", "program": "dft", "known_error": "In our tests of r²SCAN on three strongly magnetic metals, the net moment's fall with pressure was within 12% of the measured one in two of them, but three times too small in YFe₂, and in 29 crystals whose d ln m/d ln V was 1 or more, another meta-GGA found no magnetic order in half, and typically differed by a factor of two in the rest."}, "notes": ["The values leave out spin–orbit coupling.", "The remaining notes are on the crystal's structure and ground state.", "r²SCAN puts the magnetic metals Cr, Fe and Co too low in energy beside many of their compounds, so one that has been made can seem unstable, most of all where that element is among its competing phases.", "r²SCAN can give a metal moments that are too large, or that the real one lacks, and can choose the wrong order."], "caution": "The crystal's structure or ground state is in some doubt; see the notes after the results.", "values": {"log_moment_slope_with_log_volume": 2.41, "hydrostatic_bulk_modulus_GPa": 148}, "structure": {"cell": {"a": 3.202, "c": 6.313}, "sites": [["Sc", "1a", 0, 0, 0], ["Hf", "1a", 0, 0, 0.4962], ["Co", "1b", 0.5, 0.5, 0.2546], ["Ru", "1b", 0.5, 0.5, 0.742]], "relaxed_in": "r²SCAN", "starting_structure": "a calculated one from the Alexandria database"}, "ground_state": {"method": "r²SCAN", "program": "dft", "energy_above_hull_meV_per_atom": 14, "magnetic_order": "antiferromagnetic", "kind_of_order_is_decided_in_this_method": false}, "notes_on_the_results": {"notes": ["With 2% less and more volume (steps of 0.02 in ln V), and the shape and atoms relaxed, in the same magnetic order, the pressure changes by +3.09 and −2.82 GPa, which is a bulk modulus of 148 GPa. Each 1% of volume changes a by 0.32% and c by 0.36%.", "The integral of the spin density's size, which is 0.48 μB per atom, changes by −4.79% when squeezed and by +4.84% when stretched, so d ln m/d ln V is 2.41.", "The remaining notes are on the crystal's structure and ground state.", "The magnetic order is undecided, since the lowest states are too close to rank with confidence."]}, "run_times": {"this_property": ["r²SCAN relaxation in a fixed cell, 5 runs (8 atoms, 676 k-points, spin-polarised): from 16 s (2 steps) to 32 s (3 steps) on 16 vCPUs (AMD EPYC), summing to 2.0 min."]}}